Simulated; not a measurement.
{"formula": "Ba4BiTe2Cl", "space_group": "I4/mmm", "property": "spin–orbit splittings at the band edges", "method": {"name": "r²SCAN with spin–orbit coupling", "program": "dft", "known_error": "In our tests on 11 semiconductors with no atom heavier than tellurium, r²SCAN's split-off energies were typically 5% under the measured ones (in Carrier and Wei, arXiv:cond-mat/0403409), while its gaps are usually too narrow, and its spin splittings have had only one test against measurement (Sakano et al., arXiv:1205.3005)."}, "notes": ["The bands, and so the gap, were made self-consistent with spin–orbit coupling, with no atom moved.", "The crystal has an inversion, which with time reversal keeps every level twofold, so no band's spins are split.", "Coordinates of k are in the reciprocal axes of the conventional cell.", "The remaining notes are on the crystal's structure and ground state.", "The ground state's two gaps alone don't show whether spin–orbit coupling has inverted the bands.", "Without spin–orbit coupling, the gap in r²SCAN+rVV10 of a compound of Pb, Bi or Po can be far wider than the real one, as it is in PbTe and Bi₂Te₃.", "With spin–orbit coupling a gap in r²SCAN+rVV10 is usually too narrow, unless the bands are inverted, so it needn't be nearer the real one than the gap without."], "caution": "Some of these results are doubtful; see the notes after them.", "values": {"r²SCAN_gap_without_the_coupling_eV": 0.72, "r²SCAN_gap_with_the_coupling_eV": 0.32, "valence_top_at": "zone-boundary point k = (0, 0, 1)", "conduction_bottom_at": "Γ", "valence_spin_splitting_meV": 0, "valence_spin_splitting_coefficient_α_eV_Å": 0, "conduction_spin_splitting_meV": 0, "conduction_spin_splitting_coefficient_α_eV_Å": 0}, "structure": {"cell": {"a": 6.953, "c": 13.91}, "sites": [["Ba", "4c", 0, 0.5, 0], ["Ba", "4e", 0, 0, 0.2485], ["Bi", "2a", 0, 0, 0], ["Te", "4d", 0, 0.5, 0.25], ["Cl", "2b", 0, 0, 0.5]], "relaxed_in": "r²SCAN+rVV10", "starting_structure": "a calculated one from the Alexandria database"}, "ground_state": {"method": "r²SCAN+rVV10", "program": "dft", "energy_above_hull_meV_per_atom": 49, "magnetic_order": "none"}, "notes_on_the_results": {"notes": ["In so narrow a gap the coupling may have inverted the bands, which this calculation doesn't check.", "Without the coupling, the valence edge at the zone-boundary point k = (0, 0, 1) has three levels within 638 meV. With it, the second pair of levels there lies 378 meV lower than the first, and the third 1.71 eV lower. The closest fit to one threefold level has a split-off energy of 1.41 eV. That doesn't count as a value, since levels so far apart may be unrelated, and fit by chance.", "Without the coupling, the conduction edge isn't a threefold level that lies clear of the other bands, so it gets no split-off energy."]}, "run_times": {"this_property": ["r²SCAN single point, 2 runs (8 atoms): 9 s (32 k-points) and 11 s (147 k-points) on 4 vCPUs (Intel Xeon).", "r²SCAN single point with band energies, 2 runs (8 atoms, 75 k-points): 12 s (bands at 11 k-points) and 31 s (bands at 62 k-points) on 4 vCPUs (Intel Xeon).", "r²SCAN+SOC single point with band energies (8 atoms, 75 k-points, with a search for the band edges over many further k-points): 16 s on 16 vCPUs (Intel Xeon).", "Together these used 8.5 vCPU-minutes."]}}